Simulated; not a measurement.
{"formula": "Rh2PdSb", "space_group": "P4/mmm", "property": "relaxed structure and formation energy", "method": {"name": "r²SCAN", "program": "dft", "known_error": "On compounds other than oxides and halides in our tests, it missed measured formation enthalpies by 0.06 eV per atom and volumes by 1.6% on average. Its competing phases and elements may have used any of our builds. Put on one zero, their energies agreed within 0.13 meV per atom in nine of ten, but about one magnetic run in fifty ended in another state."}, "notes": ["A learned potential took the relaxation's first steps, and DFT finished it. No distortion of lower symmetry was looked for, except any that an order of spins or orbitals brings, so the crystal may be unstable against one.", "The values with spin–orbit coupling rest on a further run, with no atom moved. All the others leave it out.", "The hull is built from a list of measured and predicted phases of these elements, in the same method. Most of those were relaxed by a learned potential and then loosely by DFT, which in a few left the potential's cell as it was.", "In our tests the cohesive energies of 22 transition metals missed by 0.4 eV per atom on average, and a compound carries its elements' errors in proportion.", "The states at the Fermi level are averaged over about 0.1 eV.", "The formation energy is relative to fcc Rh, fcc Pd (ferromagnetic in r²SCAN, unlike the real metal; the moments lower that metal by about 10 meV per Pd atom) and rhombohedral Sb.", "Our list of phases has no other structure of this formula, so none was compared."], "structure": {"cell": {"a": 4.021, "c": 3.821}, "sites": [["Rh", "2e", 0, 0.5, 0.5], ["Pd", "1a", 0, 0, 0], ["Sb", "1c", 0.5, 0.5, 0]], "relaxed_in": "r²SCAN", "before_relaxation": {"source": "a calculated one from the Alexandria database", "space_group": "P4/mmm", "cell": {"a": 4.053, "c": 3.86}, "sites": [["Rh", "2e", 0, 0.5, 0.5], ["Pd", "1a", 0, 0, 0], ["Sb", "1c", 0.5, 0.5, 0]]}}, "values": {"formation_energy_eV_per_atom": -0.265, "energy_above_hull_meV_per_atom": 81, "cohesive_energy_eV_per_atom": 4.65, "band_gap_eV": 0.0, "states_at_fermi_level_per_eV_per_atom": 0.81, "unenhanced_sommerfeld_coefficient_mJ_per_K2_per_mol_of_atoms": 1.91, "density_g_per_cm3": 11.67, "volume_Å3_per_atom": 15.44, "magnetic_order": "none", "formation_energy_with_spin_orbit_eV_per_atom": -0.259, "band_gap_with_spin_orbit_eV": 0.0, "states_at_fermi_level_with_spin_orbit_per_eV_per_atom": 0.8, "dimensions_of_bonding": 3, "is_polar": false, "nearest_neighbours_Å": {"Rh–Pd": 2.77, "Rh–Sb": 2.77}, "neighbours": {"Rh": "4 Pd at 2.77 Å, 4 Sb at 2.77 Å and 4 Rh at 2.84 Å [cuboctahedron]", "Pd": "8 Rh at 2.77 Å and 4 Sb at 2.84 Å [cuboctahedron]", "Sb": "8 Rh at 2.77 Å and 4 Pd at 2.84 Å [cuboctahedron]"}, "shortest_distances_of_other_pairs_Å": {"Pd–Pd": 3.82, "Sb–Sb": 3.82}, "lowest_mixture_of_other_formulas": [{"formula": "RhPdSb", "space_group": "P4/nmm", "share_of_atoms": 0.75, "formation_energy_eV_per_atom": -0.461, "structure_is_from": "OQMD"}, {"formula": "Rh", "share_of_atoms": 0.25}], "energy_above_that_mixture_meV_per_atom": 81}, "notes_on_the_results": {"notes": ["No lower state came from starting with parallel or opposed spins."]}, "run_times": {"relaxation_and_ground_state": ["The learned potential PET-MAD, first guess at the structure, which DFT may not use (4 atoms): 8 s on 4 vCPUs (AMD EPYC).", "r²SCAN single point, 18 runs: from 6 s (4 atoms, 490 k-points, light settings) to 30 s (8 atoms, 288 k-points, spin-polarised, light settings) on 4 vCPUs (Intel Xeon), summing to 4.4 min.", "r²SCAN relaxation (4 atoms, 588 k-points, 5 steps): 14 s on 4 vCPUs (Intel Xeon).", "r²SCAN relaxation (4 atoms, 3,528 k-points, 5 steps): 26 s on 16 vCPUs (Intel Xeon).", "r²SCAN single point with band energies (4 atoms, 686 k-points, bands at 295 k-points): 21 s on 4 vCPUs (Intel Xeon).", "r²SCAN single point with density of states (4 atoms, 2,304 k-points): 21 s on 4 vCPUs (Intel Xeon).", "r²SCAN+SOC single point with density of states (4 atoms, 2,304 k-points): 34 s on 16 vCPUs (Intel Xeon).", "Together these used 38 vCPU-minutes."]}}